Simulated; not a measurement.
{"formula": "Sr2InO3F", "space_group": "P4/nmm", "property": "spin–orbit splittings at the band edges", "method": {"name": "r²SCAN with spin–orbit coupling", "program": "dft", "known_error": "In our tests on 11 semiconductors with no atom heavier than tellurium, r²SCAN's split-off energies were typically 5% under the measured ones (in Carrier and Wei, arXiv:cond-mat/0403409), while its gaps are usually too narrow, and its spin splittings have had only one test against measurement (Sakano et al., arXiv:1205.3005)."}, "notes": ["The bands, and so the gap, were made self-consistent with spin–orbit coupling, with no atom moved.", "The crystal has an inversion, which with time reversal keeps every level twofold, so no band's spins are split.", "The remaining notes are on the crystal's structure and ground state.", "The gap in r²SCAN is typically 20 to 30% too narrow, by our tests."], "structure": {"origin_choice": 2, "cell": {"a": 4.101, "c": 13.103}, "sites": [["Sr", "2c", 0.25, 0.25, 0.1023], ["Sr", "2c", 0.25, 0.25, 0.3793], ["In", "2c", 0.25, 0.25, 0.7628], ["O", "2c", 0.25, 0.25, 0.9227], ["O", "4f", 0.75, 0.25, 0.2647], ["F", "2c", 0.25, 0.25, 0.5653]], "relaxed_in": "r²SCAN", "starting_structure": "a calculated one from the Open Quantum Materials Database"}, "values": {"r²SCAN_gap_without_the_coupling_eV": 2.73, "r²SCAN_gap_with_the_coupling_eV": 2.73, "valence_top_at": "M", "conduction_bottom_at": "Γ", "valence_spin_splitting_meV": 0, "valence_spin_splitting_coefficient_α_eV_Å": 0, "conduction_spin_splitting_meV": 0, "conduction_spin_splitting_coefficient_α_eV_Å": 0}, "ground_state": {"method": "r²SCAN", "program": "dft", "energy_above_hull_meV_per_atom": 76, "magnetic_order": "none"}, "notes_on_the_results": {"notes": ["Without the coupling, neither edge is a threefold level that lies clear of the other bands, so no split-off energy is given."]}, "run_times": {"this_property": ["r²SCAN+SOC single point with band energies (14 atoms, 50 k-points, with a search for the band edges over many further k-points): 12 s on 16 vCPUs (AMD EPYC)."]}}